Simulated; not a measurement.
{"formula": "La2Pd3AgSn4", "space_group": "P-4m2", "property": "optical response and colour of a metal", "method": {"name": "r²SCAN", "program": "dft", "known_error": "In our tests on 21 metals, its reflectance near 633 nm missed the measured one by 4 percentage points in the median, but by 19 to 28 in copper, TiN and AuAl₂, and in an earlier test by 38 in VN."}, "notes": ["The spectrum is that of independent particles, without local fields or spin–orbit coupling. The free electrons' damping isn't calculated, but taken as 0.1 eV. The transitions between bands are smeared by 0.1 eV, and their lifetimes, which would smooth peaks and dips, are left out.", "A reflectance is a flat surface's at normal incidence, and the colour is that of its mirror reflection in daylight. They and ε are means over polarisations. The film is free-standing and has that mean ε, and the sunlight is AM1.5G. The sphere is far smaller than the wavelength, and a value for a range is a mean over photon energy. The dip is the lowest clear local minimum from 390 to 750 nm, and its place is only rough.", "r²SCAN misplaces the f levels of La, so the transitions from or to them are unreliable.", "The lowest plasmon is taken as the first energy at which ε₁ rises through zero with an ε₂ under 2, or under 5 if that zero is sharp. The strongest peak of energy loss can lie far higher. Over 8 eV ε₁ often grazes zero, so the plasmon can be many eV wide, and another zero could have counted. Its energy hasn't been tested against measurement."], "structure": {"cell": {"a": 4.593, "c": 10.945}, "sites": [["La", "2g", 0, 0.5, 0.2465], ["Pd", "1a", 0, 0, 0], ["Pd", "2g", 0, 0.5, 0.6269], ["Ag", "1b", 0.5, 0.5, 0], ["Sn", "1c", 0.5, 0.5, 0.5], ["Sn", "1d", 0, 0, 0.5], ["Sn", "2g", 0, 0.5, 0.8661]], "relaxed_in": "r²SCAN", "starting_structure": "a calculated one from the Alexandria database"}, "values": {"unscreened_plasma_energy_of_free_electrons_eV": 4.82, "least_unscreened_plasma_energy_over_polarisations_eV": 4.18, "polarisation_of_plasmon_and_onset": "across c", "lowest_plasmon_eV": 12.22, "interband_onset_eV": null, "reflectance_percent": {"450 nm": 36, "550 nm": 51, "633 nm": 54, "650 nm": 54}, "permittivity_at_633_nm": {"ε1": -3.8, "ε2": 15}, "dip_in_reflectance": {"wavelength_nm": 440, "reflectance_percent": 36}, "interband_ε2": {"0.5 eV": 42, "0.75 eV": 33, "1 eV": 20, "1.25 eV": 17, "1.5 eV": 15, "2 eV": 15, "3 eV": 9.7, "5 eV": 7.7}, "plasmonic_quality_−ε1/ε2_at_633_nm": 0.25, "colour_CIELAB": {"L*": 76, "a*": 0, "b*": 14, "C*": 14}, "sunlight_absorbed_by_an_opaque_piece_percent": 43, "daylight_through_a_10_nm_film_percent": 37, "width_of_hyperbolic_range_eV": 0.0, "absorption_of_a_small_sphere_in_water_um2_per_um3": {"400 to 700 nm": 22, "700 to 1350 nm": 7.6}, "mean_interband_ε2_from_800_to_2500_nm": 24}, "ground_state": {"method": "r²SCAN", "program": "dft", "energy_above_hull_meV_per_atom": 6, "magnetic_order": "none"}, "notes_on_the_results": {"notes": ["The free electrons' plasma energy is 4.82 eV (5.1 across c and 4.2 along c). The plasmon is given for light polarised across c, where the crystal conducts best. That polarisation's ε₁ first rises through zero at 1.53 eV, but with an ε₂ of 18 that is too damped to count as a plasmon. The lowest zero that is sharp, or has little loss, is the plasmon at 12.22 eV.", "Up to 8 eV, the mean ε₂ of the transitions between bands has a local peak of 11 at 3.4 eV. For light polarised across c, the ε₂ of the transitions between bands is already over 1 at 0.3 eV, the lowest energy that is looked at, so no onset is given. A clear window, in which it stays under 1 just above the plasmon, is looked for only where the plasmon lies under 5 eV.", "At 633 nm, by axis, ε is −5.4 + 18i across c and −0.79 + 10i along c. Depending on the polarisation, it reflects 58% across c and 45% along c, a contrast of 14 points by the unrounded values.", "Between 0.5 and 5 eV, a small sphere of it in water absorbs with its most prominent peak at 2.59 eV, where its cross-section for each volume is 29 μm² per μm³ and ε is −1.3 + 7.8i for the polarisation that absorbs most. By 5 eV that cross-section has risen further, to 59. The sphere's plasmon needs ε₁ near −3.5 and a small ε₂.", "From 4.66 eV to 5.18 eV, ε₁ is negative for one polarisation and positive for another, and that is the widest of several such stretches. But to count as hyperbolic it has to be larger in size than ε₂ in both, and no such range is 0.05 eV wide. Within that stretch it comes nearest at 4.96 eV, where ε is 0.27 + 7.5i across c and −1.8 + 8.4i along c."]}, "run_times": {"this_property": ["r²SCAN single point with independent-particle optics (10 atoms, 256 k-points, 128-point k-mesh for the optics, 182 bands, k·p interpolation between the k-points): 2.6 min on 4 vCPUs (AMD EPYC)."]}}